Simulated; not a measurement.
{"formula": "CdCr2S4", "space_group": "Fd-3m", "property": "the band gap in LAK, TASK, mTASK or HLE17, semilocal stand-ins for a hybrid", "method": {"name": "a meta-GGA made for gaps, starting from the crystal as relaxed in r²SCAN", "program": "VASP 6.6.1", "settings": {"functional": "HLE17"}, "run_in": "HLE17", "in_general": "Each meta-GGA is self-consistent on the ground state's structure and magnetic order, without spin–orbit coupling. In our tests against measured gaps, mean errors for s–p semiconductors and wide-gap insulators were: TASK +0.1 and −0.5 eV, mTASK +0.4 and +0.5, LAK −0.2 and −2.4, HLE17 −0.3 and −1.7, and r²SCAN −0.6 and −2.5. All were low for oxides with empty d shells, and TASK averaged −0.7 in oxides and fluorides. VASP gives the levels, and our own scripts find the band edges. Any check in GPAW calls Libxc through a wrapper of our own for LAK and HLE17, and makes some of its PAW files afresh.", "caveats": ["HLE17's authors scaled its exchange and correlation empirically, partly to match semiconductors' measured band gaps, and this crystal may have been among those used."]}, "values": {"band_gap_in_HLE17_in_eV": 1.13, "excess_of_the_least_direct_gap_over_the_band_gap_in_HLE17_in_eV": 0.26}, "structure": {"origin_choice": 2, "cell": {"a": 10.284}, "sites": [["Cd", "8a", 0.125, 0.125, 0.125], ["Cr", "16d", 0.5, 0.5, 0.5], ["S", "32e", 0.2652, 0.2652, 0.2652]], "relaxed_in": "r²SCAN", "starting_structure": "a measured one from the Crystallography Open Database"}, "notes_on_the_results": {"notes": ["Band gap in HLE17, by VASP, on the structure and in the magnetic order that r²SCAN gave: 1.13 eV, indirect, from Γ to a point near k = (0.89, 0, 0). Both edges belong to the majority spin. The least direct gap within one spin is 1.39 eV, at a point near k = (0.69, 0, 0). Here k is in the reciprocal axes of the conventional cell.", "Band gap in r²SCAN itself, by our DFT code in the ground state: 1.31 eV, from the top of the valence bands at a point near k = (0.33, 0.33, 0) in the majority spin to the bottom of the conduction bands at Γ in the other.", "Moments within atomic spheres in HLE17: Cr 3.08 μB (r²SCAN has 2.81), S 0.17 μB (r²SCAN has 0.07)."]}, "run_times": {"this_calculation": ["VASP, HLE17 ground state and band-edge search, including its r²SCAN start (14 atoms, 4×4×4 k-mesh, spin-polarised): 11 min on 16 vCPUs (AMD EPYC)."]}}